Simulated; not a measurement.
{"step": "Ru(EtCp)(dmpd)* → Ru(CH3C(CH)CHC(CH2)CH3)(EtCp)* + H*", "covered_by": "(EtCp)*, 1 in the cell, or 0.6 a nm²", "abbreviations": {"dmpd": "2,4-dimethylpentadienyl, C7H11", "EtCp": "ethylcyclopentadienyl, C7H9"}, "face": "Ru(0001)", "about": "Part of a network of reactions for the thermal atomic layer deposition of Ru on itself. The slab was cut from the crystal at rev-vdW-DF2's lattice (a = 2.711, c = 4.276 Å), and is 6.4 Å thick, with its lowest 50% of atoms held. In rev-vdW-DF2's tests of this slab with Cl, CO and an adatom, a finer k-mesh than the energies' moved an energy of adsorption by up to 0.01 eV (0.5%), a wider cell (where the site was the same) by 0.01 eV (0.6%), and more held layers by 0.07 eV (3.3%), where the percentages are of those energies' mean size.", "method": "Plane-wave PAW DFT in our DFT code. rev-vdW-DF2 made the structures and vibrations, from starts that learned potentials proposed, and r²SCAN+rVV10, optB88-vdW and RPBE are single points on those structures. optB88-vdW is close kin to rev-vdW-DF2, so their agreement shows little. RPBE has no dispersion, so it binds large fragments too weakly, to the slab and to each other. A star marks what is adsorbed. Energies are electronic, with no zero-point energy unless they say so. PET-MAD ran with D3 dispersion. The slab is Ru100, with its lowest 50 atoms held, in a cell of 1.59 nm² by 25 Å, with a dipole correction. Its k-mesh is 2×2 shifted for structures and 3×3 shifted for energies, which are extrapolated from a Gaussian smearing of 0.2 eV. Each energy had a search for lower electronic states. rev-vdW-DF2's also tested for a magnet, and the other methods have spin only where it found one. In a bond or a structure the slab's atoms are marked (s) and the layer's (l), and z is from the slab's highest atom under the layer alone. Atoms count as bonded within 1.22 times the sum of their covalent radii plus 0.1 Å, and hollows of different stacking aren't told apart. Wavenumbers are with the slab held still, so by the reduced mass the stretch of a bond to one of its atoms is too low, by up to about half where that atom is much the lighter. The layer is held still too, so the stretch of a heavy atom's bond to one of its light atoms can be several times too low. The layer's copies are spectators, and whatever the equation names is added to them. Every structure has that same count, which stay whole on the slab but are arranged anew, and its energy is taken against the layer alone, as its own search arranged it, which needn't be the lowest way. What is added can squeeze the spectators into the rest of a small cell, which can cost more than on a wide face at this coverage. Only a metal atom that is added, bare or in a complex, may bond to spectators, and not if one of its ligands is their like. Any other bond to one counts as another species, and so as another step. Whether such a layer would form, or last at a process's temperature, isn't tested here. Each reactant and product is at its lowest found, in a cell of its own with the whole layer. But Ru(EtCp)(dmpd)* was sought by landing the free molecule, so a lower form may lie behind a barrier. A path may pass through such a form, and the values still count from the given one.", "the_layer_alone_in_rev-vdW-DF2": {"copies_by_their_bonds": {"C to 1 Ru (×5); H to 1 Ru": 1}}, "search": "The learned potential PET-MAD began 18 scans and 40 guesses with the bonds half made, tried tops in 64 further arrangements of the spectators, and refined the lowest. DFT tried 3 of its lowest paths, and a lower one may exist. Moves between sites, of the spectators too, are taken to be faster than the step.", "known_errors": ["Against 15 barriers of small molecules on Ru, Rh, Ir and NiAl, derived from measurements (three are those of functionals that match molecular beams, one of them RPBE), the mean absolute error was 0.41 eV (46% of the mean size) in rev-vdW-DF2, 0.50 (55%) in r²SCAN+rVV10, 0.35 (39%) in optB88-vdW and 0.16 (18%) in RPBE. On average rev-vdW-DF2 put the 7 from the gas 0.56 eV (77%) too low, the 5 splittings on the surface 0.29 eV (31%) too low and the 3 recombinations 0.28 eV (22%) too high. In rev-vdW-DF2, 29 differences between them of over 0.2 eV (0.87 on average) were 58% off, and 86% had the right sign. So rev-vdW-DF2 missed our pass mark (0.2 eV and 25%, with differences under 50% off and 85% right in sign). RPBE met it. Trends between faces are barely tested. No measured case had a halogen, a precursor or a large ligand, or was on Mo or a silicide.", "In all 26 whole reactions that were checked against tabulated enthalpies (of metal halides, carbonyls and RuO₄), all four methods put the way from the gaseous precursor to the film too far uphill, by a mean 1.6 to 1.9 eV a molecule (47% to 57% of the mean size). Their spread doesn't show this error, and how it's shared among the steps is unknown.", "That check is of clean faces. Among spectators only two values were checked, water's binding among O on Ru and CO's barrier to burning among O on Rh (with 0.44 of a layer, against the measured 0.5), and the mean absolute error was 0.18 eV (20% of the mean size) in rev-vdW-DF2, 0.33 (37%) in r²SCAN+rVV10, 0.18 (21%) in optB88-vdW and 0.27 (30%) in RPBE. These are too few for a pass.", "A lower arrangement may exist. A fragment that is no step's reactant has seldom had such a start.", "Of 161 random states and tops on covered faces, a search twice as long from another seed found one lower by over 0.1 eV for 29 (18%), by 1.12 eV at most, and only a higher one for 25. It found one for 1 of the 2 that had none.", "In 14 random cases with no spin in the narrower cells, VASP's r²SCAN+rVV10 gave the saddles' heights over their two ends within 0.008 eV of this program's on average (1.0% of their mean size), and 0.04 eV at worst."], "outcome": "The top is a saddle that was converged on DFT's forces, with a negative curvature along its mode. DFT relaxations from its two sides gave the structures before and after it. Those could stop at 0.05 eV/Å, so either may be a shelf and no true minimum.", "top_above_the_reactants_eV": {"covered": {"rev-vdW-DF2": 0.38, "r²SCAN+rVV10": 0.29, "optB88-vdW": 0.54, "RPBE": 1.34, "range": "1.05 eV, 165% of their mean size (0.25 eV without RPBE)"}, "clean": {"rev-vdW-DF2": 0.38, "r²SCAN+rVV10": 0.36, "optB88-vdW": 0.55, "RPBE": 1.07}}, "top_above_the_free_molecule_eV": {"covered": {"rev-vdW-DF2": -0.89, "r²SCAN+rVV10": -1.28, "optB88-vdW": -0.8, "RPBE": 1.98, "range": "3.26 eV, 263% of their mean size (0.48 eV without RPBE)", "signs": "differ, but only by RPBE's"}, "clean": {"rev-vdW-DF2": -1.12, "r²SCAN+rVV10": -1.58, "optB88-vdW": -0.94, "RPBE": 1.69}}, "rise_of_the_top_from_the_clean_face_eV": {"rev-vdW-DF2": 0.23, "r²SCAN+rVV10": 0.3, "optB88-vdW": 0.14, "RPBE": 0.29, "range": "0.16 eV, 67% of their mean size (0.16 eV without RPBE)", "signs": "agree"}, "rates": {"about": "By transition-state theory, at kT/h over the highest in free energy of the top and the two sides, with no tunnelling, diffusion or count of equivalent paths. Where two fragments meet, a constant is per site, and is to be multiplied by both coverages. The adsorbate's atoms vibrate harmonically on a rigid slab, with imaginary modes and those under 50 cm⁻¹ raised to that, which understates the entropy of what is loosely bound. They leave out the layer's own vibrations and the entropy of its arrangements. The products apart have no energy here, so no rise to them is counted.", "°C": [200, 300, 400], "forward": {"rev-vdW-DF2_zero_point_change_to_the_top_eV": -0.25, "rev-vdW-DF2_prefactor_over_the_top_at_300_°C_per_s": "2.6e+12", "log10_rate_constant_per_s": {"rev-vdW-DF2": [10.9, 11.3, 11.5], "r²SCAN+rVV10": [11.9, 12.0, 12.2], "optB88-vdW": [9.3, 9.9, 10.3], "RPBE": [0.8, 2.9, 4.4], "range": [11.1, 9.1, 7.8], "range_without_RPBE": [2.6, 2.1, 1.9]}}, "from_the_gas": {"about": "Of an ideal gas that is trapped at every collision, and then either leaves or takes this step, on 15 sites a nm². It assumes a free way to where the path begins, which may be a ready hole in the layer, so the real chance may be orders of magnitude lower.", "collisions_per_site_and_s_at_10_Pa": [4700.0, 4300.0, 4000.0], "log10_chance_per_collision_if_the_way_in_is_free": {"rev-vdW-DF2": [0.0, 0.0, 0.0], "r²SCAN+rVV10": [0.0, 0.0, 0.0], "optB88-vdW": [0.0, 0.0, 0.0], "RPBE": [-24.0, -20.7, -18.3], "range": [24.0, 20.7, 18.3], "range_without_RPBE": [0.0, 0.0, 0.0]}}}, "in_rev-vdW-DF2": {"apart": {"Ru(EtCp)(dmpd)*": "C to 1 Ru (×2); C to 2 Ru; H to 1 Ru"}, "along_the_path": {"before": {"eV_against_the_top_on_the_structures_mesh": -0.17, "parting_C2–H3_Å": 1.17, "bonded": "C to 1 Ru (×3); H to 1 Ru (×2)"}, "top": {"eV_against_the_top_on_the_structures_mesh": 0.0, "parting_C2–H3_Å": 1.5, "bonded": "C to 3 Ru; H to 1 Ru (×2); C to 1 Ru (×4)"}, "after": {"eV_against_the_top_on_the_structures_mesh": -1.06, "parting_C2–H3_Å": 2.8, "bonded": "C to 3 Ru; H to 3 Ru; C to 1 Ru (×4)"}}, "at_the_top": {"bonds_to_the_slab_Å": {"C2–Ru(s)": [2.11, 2.29, 2.42], "H3–Ru(s)": [1.83], "C5–Ru(s)": [2.43], "C10–Ru(s)": [2.2], "C12–Ru(s)": [2.2], "C13–Ru(s)": [2.45], "H15–Ru(s)": [1.9]}, "own_bonds_Å": {"Ru1–C2": 2.43, "Ru1–H3": 1.95, "Ru1–C5": 2.2, "C2–C5": 1.47, "C5–C6": 1.52, "Ru1–C10": 2.4, "C5–C10": 1.48, "Ru1–C12": 2.36, "C10–C12": 1.53, "Ru1–C13": 2.15, "C12–C13": 1.47, "C12–C16": 1.52, "C20–C24": 1.52, "Ru1–C27": 2.21, "C24–C27": 1.5, "Ru1–C28": 2.2, "C27–C28": 1.43, "Ru1–C30": 2.17, "C28–C30": 1.44, "Ru1–C32": 2.2, "C30–C32": 1.44, "Ru1–C34": 2.19, "C27–C34": 1.45, "C32–C34": 1.43}, "bader_charge_e": -0.32, "bader_charges_e": {"Ru1": 0.68, "C2": -0.34, "C5": -0.13, "C6": 0.03, "C10": -0.17, "C12": -0.14, "C13": -0.25, "C16": 0.02, "C20": 0.02, "C24": 0.06, "C27": -0.07, "C28": -0.1, "C30": -0.1, "C32": -0.09, "C34": -0.12}, "work_function_eV": {"the_layer_alone": 4.48, "with_it": 3.46}, "wavenumbers_cm-1": "478i 34 42 52 76 82 97 113 123 146 155 176 197 224 230 234 248 259 275 290 320 334 343 367 381 390 402 420 423 443 517 561 577 597 609 675 726 761 795 804 813 818 828 843 856 876 887 889 909 957 968 978 995 1002 1007 1026 1033 1037 1046 1053 1063 1102 1123 1174 1184 1214 1222 1241 1255 1292 1318 1339 1340 1345 1352 1358 1359 1377 1404 1406 1410 1417 1419 1428 1439 1453 2428 2729 2882 2882 2888 2907 2916 2940 2966 2974 2979 2990 3002 3012 3024 3115 3126 3139 3145", "to_the_nearest_spectators_Å": ["H14–H(l) 2.20"], "structure_Å": "Ru1 0.00 0.00 3.42; C2 -0.66 1.48 1.60; H3 -1.09 0.06 1.81; H4 -1.53 2.02 2.05; C5 0.59 1.80 2.30; C6 0.74 3.08 3.10; H7 -0.24 3.56 3.26; H8 1.36 3.81 2.55; H9 1.21 2.89 4.07; C10 1.78 0.95 2.12; H11 2.66 1.42 2.58; C12 1.94 -0.57 2.21; C13 0.89 -1.59 2.28; H14 1.17 -2.50 2.82; H15 -0.04 -1.69 1.62; C16 3.22 -0.99 2.93; H17 3.04 -1.08 4.02; H18 4.03 -0.26 2.77; H19 3.57 -1.97 2.56; C20 -3.45 -2.11 3.60; H21 -3.37 -2.78 4.46; H22 -2.72 -2.43 2.83; H23 -4.44 -2.23 3.15; C24 -3.21 -0.65 3.99; H25 -3.37 0.00 3.11; H26 -3.96 -0.34 4.73; C27 -1.85 -0.39 4.57; C28 -0.86 -1.36 4.92; H29 -0.94 -2.43 4.76; C30 0.28 -0.68 5.47; H31 1.19 -1.15 5.84; C32 -0.01 0.73 5.49; H33 0.63 1.51 5.89; C34 -1.31 0.91 4.92; H35 -1.83 1.86 4.78; Ru(s) -0.82 0.11 0.00; Ru(s) -2.13 2.45 -0.06; Ru(s) 0.60 2.42 -0.05; Ru(s) 2.06 0.10 0.11; Ru(s) 0.63 -2.25 -0.07; H(l) -0.45 -3.97 2.57"}}, "notes": ["In RPBE the reactant lies above the free molecule at this structure, so barriers and rates from that state mean little there."], "doubts": ["The barrier to getting through the layer from the gas has no estimate here, and may be what limits this step."], "run_times": ["a search for a fragment's layers with the learned potential PET-MAD (244 atoms): 4,527 s on 16 vCPUs (AMD EPYC).", "anneals by molecular dynamics, and relaxations with a learned potential, and not DFT (116 atoms): 98 s on one shared H100.", "relaxations with a learned potential, and not DFT (116 atoms): 2 s on one shared H100.", "rev-vdW-DF2 relaxation of a slab in our DFT code, 5 runs (116 atoms): 309 to 689 s each on 16 vCPUs (AMD EPYC).", "rev-vdW-DF2 single point on a slab in our DFT code, with a search for lower electronic states, 4 runs (116 to 151 atoms): 62 to 1,319 s each on 16 vCPUs (AMD EPYC).", "a search for a fragment's poses with the learned potential PET-MAD (135 atoms): 786 s on 16 vCPUs (AMD EPYC).", "a search for a step's saddles with the learned potential PET-MAD, 2 runs (135 to 151 atoms): 1,940 to 2,103 s each on 16 vCPUs (AMD EPYC).", "a search for a fragment's poses among spectators with the learned potential PET-MAD (151 atoms): 593 s on 16 vCPUs (AMD EPYC).", "rev-vdW-DF2 search for a saddle and its ends in our DFT code, with the learned potential PET-MAD choosing the steps (151 atoms): 2,502 s on 16 vCPUs (AMD EPYC).", "r²SCAN+rVV10 single point on a slab in our DFT code, with a search for lower electronic states, 2 runs (116 to 151 atoms): 528 to 579 s each on 16 vCPUs (AMD EPYC, Intel Xeon).", "optB88-vdW single point on a slab in our DFT code, with a search for lower electronic states, 2 runs (116 to 151 atoms): 148 s each on 16 vCPUs (AMD EPYC, Intel Xeon).", "RPBE single point on a slab in our DFT code, with a search for lower electronic states, 2 runs (116 to 151 atoms): 103 to 266 s each on 16 vCPUs (AMD EPYC, Intel Xeon).", "rev-vdW-DF2 force constants of an adsorbate by finite differences in our DFT code, 6 runs (151 atoms): 1,359 to 6,013 s each on 16 vCPUs (AMD EPYC, Intel Xeon)."]}